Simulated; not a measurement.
{"formula": "Sc5Rh4Au", "space_group": "P4/mmm", "property": "orbital make-up of the electronic states", "method": {"name": "r²SCAN, with Löwdin's projections of the states", "program": "our DFT code", "known_error": "In our tests on 61 crystals, our DFT code and VASP agreed within 0.05 eV on a centre and 1 point on a share nine times in ten, but another choice of orbitals often changes a share by 10 to 60% of itself, and typically moves a centre by 0.1 eV, or by 0.3 for an early metal's d and 0.7 for a metal's p."}, "notes": ["Our DFT code projects the states on free atoms' orbitals, made orthogonal by Löwdin's method, and our own script averages over energy, so counts and shares are approximate.", "A shell's centre is the mean energy of the middle 80% of its filled states, over all its element's atoms, and its marks are the means around their 10% and 90% points. Its count includes its share of the bonds, so a formally empty shell has one too.", "Energies are from the Fermi level, and states are counted down to −12 eV, or −17 for Sc 3d. A shell may have gaps between its marks, so its centre is a mean and needn't be a level. Weight in a distant band can pull a mark far out, and the centre too.", "Densities of states are of both spins, and are converged to about 5%, except beside narrow peaks and in dips. Those at the Fermi level are averaged over about 0.1 eV, so beside a steep edge they take in its tail.", "The rest of the states lies in shells that aren't named, such as most elements' outer s, or in no orbital, as between the atoms. Most metals' empty p shells aren't projected on, so their neighbours' counts and shares take in part of that weight.", "The d shell of Sc is wide enough to take in part of the neighbours' states, so its weight in the filled states and at the Fermi level can be too high.", "These states are calculated without spin–orbit coupling, which would split Au 5d."], "values": {"filled_shells": {"Sc 3d": {"electrons_per_atom": 1.8, "centre_eV": -2.56, "lower_mark_eV": -4.5, "upper_mark_eV": -0.5}, "Rh 4d": {"electrons_per_atom": 8.4, "centre_eV": -2.85, "lower_mark_eV": -4.0, "upper_mark_eV": -1.7}, "Au 5d": {"electrons_per_atom": 9.6, "centre_eV": -5.34, "lower_mark_eV": -6.1, "upper_mark_eV": -4.0}}, "states_at_the_fermi_level_per_eV_per_atom": 0.35, "mean_states_per_eV_per_atom_in_ranges_from_the_fermi_level": {"−1.5 to 0 eV": 0.43, "−0.3 to 0 eV": 0.39, "0 to 0.3 eV": 0.36, "0 to 1.5 eV": 0.8}, "shares_at_the_fermi_level_percent": {"Sc 3d": 45, "Rh 4d": 21, "Au 5d": 3, "the rest": 31}, "states_at_the_fermi_level_per_eV_per_atom_of_its_element": {"Sc 3d": 0.32, "Rh 4d": 0.18, "Au 5d": 0.096}}, "structure": {"cell": {"a": 3.199, "c": 16.74}, "sites": [["Sc", "1a", 0, 0, 0], ["Sc", "2g", 0, 0, 0.1937], ["Sc", "2g", 0, 0, 0.3885], ["Rh", "2h", 0.5, 0.5, 0.0969], ["Rh", "2h", 0.5, 0.5, 0.2921], ["Au", "1d", 0.5, 0.5, 0.5]], "relaxed_in": "r²SCAN", "starting_structure": "a calculated one from the Alexandria database"}, "ground_state": {"method": "r²SCAN", "program": "our DFT code", "energy_above_hull_meV_per_atom": 11, "magnetic_order": "none"}, "notes_on_the_results": {"notes": ["Within 1.5 eV of the Fermi level the density of states, per eV and atom and averaged over about 0.1 eV, is highest (1.26) at the upper end of that range. Within 1.5 eV of the Fermi level it is lowest (0.35) at +0.05 eV."]}, "run_times": {"this_property": ["Our DFT code, r²SCAN single point with density of states (10 atoms, 363 k-points, 1,764-point k-mesh for the density of states): 19 s on 16 vCPUs (AMD EPYC)."]}}